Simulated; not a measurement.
{"formula": "LuU4O4S5", "space_group": "I4/mmm", "property": "band gap", "method": {"name": "HSE06, without phonons or spin–orbit coupling", "program": "dft", "known_error": "In our tests HSE06 left no gap in two magnets that are measured to have one of about 1 eV or more."}, "notes": ["The calculation keeps the crystal's symmetry, so it could miss a gap that needs orbitals or charges to order, or atoms to pair.", "The remaining notes are on the crystal's structure and ground state.", "A partly filled 5f shell has several states in r²SCAN, and a calculation can end in one that is up to 0.1 eV per atom above the lowest, with another gap and another ranking of the magnetic orders.", "The ground state's moments on uranium are the spins alone, without the orbital moments that spin–orbit coupling brings. The real moments on uranium, and their order, may be quite different, or they may vanish.", "r²SCAN puts the filled 5f levels of uranium too high and the empty ones too low, which can close a gap, and then makes its magnetic order unreliable.", "r²SCAN can give a metal moments that are too large, or that the real one lacks, and can choose the wrong order."], "caution": "The crystal's structure or ground state is in some doubt; see the notes after the results.", "structure": {"cell": {"a": 3.837, "c": 34.293}, "sites": [["Lu", "2a", 0, 0, 0], ["U", "4e", 0, 0, 0.1913], ["U", "4e", 0, 0, 0.3867], ["O", "8g", 0, 0.5, 0.1504], ["S", "2b", 0, 0, 0.5], ["S", "4e", 0, 0, 0.0768], ["S", "4e", 0, 0, 0.2778]], "relaxed_in": "r²SCAN", "starting_structure": "a measured one from the Crystallography Open Database"}, "values": {"band_gap_eV": 0.0}, "ground_state": {"method": "r²SCAN", "program": "dft", "energy_above_hull_meV_per_atom": 0, "band_gap_eV": 0.0, "band_gap_with_spin_orbit_eV": 0.0, "magnetic_order": "ferromagnetic", "kind_of_order_is_decided_in_this_method": false}, "notes_on_the_results": {"notes": ["Neither spin has a gap at the Fermi level in HSE06.", "The remaining notes are on the crystal's structure and ground state.", "The magnetic order is undecided, since the lowest states are too close to rank with confidence."]}, "run_times": {"this_property": ["HSE06 single point with band energies (14 atoms, 81 k-points, bands at 8 k-points, spin-polarised): 11 min on 16 vCPUs (AMD EPYC).", "HSE06 single point with band energies, 3 runs (14 atoms, 81 k-points, bands at 8 k-points, spin-polarised): 6.4 to 9.6 min each on 32 vCPUs (AMD EPYC), summing to 26 min.", "PBEsol+U single point, 3 runs (14 atoms, 25 k-points, spin-polarised): 27 to 36 s each on 4 vCPUs (AMD EPYC), summing to 91 s.", "PBEsol+U search for the lowest filling of the orbitals (14 atoms, 25 k-points, spin-polarised, light settings): 9.8 min on 4 vCPUs (AMD EPYC).", "Together these used 17 vCPU-hours."]}}